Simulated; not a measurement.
{"formula": "Mg2GaSbN4", "space_group": "Pmn2_1", "property": "point defect", "of": {"defect": "Si on Ga's site"}, "method": {"name": "r²SCAN supercell at one k-point, searched from several starting structures in PBEsol, corrected for its size, and set against HSE06's band edges", "program": "VASP 6.6.1, with our DFT code for the band edges and the permittivity, and pydefect 0.10.1 for the correction"}, "notes": ["Charges from +1 to −1 were calculated, in a supercell of 64 atoms whose images lie 10.3 Å apart. There, at one mean-value k-point, away from Γ, VASP relaxed eleven defect structures with PBEsol, and then, with r²SCAN, the best at each charge that the defect held. A relaxation stops, often at its first step in the second functional, once it is predicted to gain under 4 meV more in the first or 8 meV in the second, and that gain is counted. One that runs out of steps may have up to 50 meV left. The size correction (after Kumagai and Oba) uses a static permittivity of 7.9 to 9.8 by axis.", "The remaining notes are on the crystal's structure and ground state.", "The gap in r²SCAN is typically 20 to 30% too narrow, by our tests."], "caution": "Some of these results are doubtful; see the notes after them.", "values": {"host_band_gap_eV": 2.64, "stable_charges": [1, 0], "transition_levels": [{"charges": "+1/0", "above_valence_band_eV": 2.61, "below_conduction_band_eV": 0.03, "kind": "shallow donor"}], "formation_energy_with_fermi_level_at_valence_band_top_eV": {"+1": -0.96, "0": 1.65}, "formation_energy_with_fermi_level_in_mid_gap_eV": 0.36, "growth_for_these_energies": {"chemical_potentials_from_elements_at_0_K_eV": {"Si": -3.85, "Ga": -1.24}, "in_equilibrium_with": ["elemental Sb", "solid GaN from the Materials Project", "solid Mg₂SbN₃ from the Materials Project", "solid Mg₃N₂ from the Materials Project", "solid MgSiN₂ from the Materials Project"]}}, "structure": {"cell": {"a": 6.55, "b": 5.872, "c": 5.34}, "sites": [["Mg", "4b", 0.2497, 0.1658, 0], ["Ga", "2a", 0, 0.3377, 0.4949], ["Sb", "2a", 0, 0.6579, 0.9945], ["N", "2a", 0, 0.3436, 0.1298], ["N", "2a", 0, 0.6499, 0.6212], ["N", "4b", 0.2482, 0.1757, 0.6063]], "relaxed_in": "r²SCAN", "starting_structure": "a calculated one from the Alexandria database"}, "ground_state": {"method": "r²SCAN", "program": "our DFT code", "energy_above_hull_meV_per_atom": 0, "magnetic_order": "none"}, "notes_on_the_results": {"notes": ["Aligned by the mean electrostatic potential, HSE06's valence-band top lies 0.58 eV below r²SCAN's, and its conduction-band bottom 0.20 eV above r²SCAN's, whose gap is 1.86 eV with the supercell's settings. These values leave out spin–orbit coupling, which hardly changes the ground state's gap. Unless it is said below, a deep level stays put while those edges move, so its depth changes by that edge's shift.", "The level (+1/0) is shallow: no deeper state of its electron was found by a search that began in PBEsol, and a hydrogen-like model with a calculated band mass of 0.2 free-electron masses binds it by roughly 0.034 eV.", "At a charge of +1, it has 4 N at 1.76 to 1.79 Å, where Ga had 4 N at 1.95 to 1.98 Å.", "By these energies the crystal can't form from N₂ at 1000 K and 1 bar (−1.03 eV for N), so the growth that needs the least of that gas is taken, whether or not it is the best.", "At a charge of −1 the extra electrons spread widely from each of the search's usual starting structures that settled in PBEsol, whose conduction band lies too low. So four distorted starting structures were relaxed again at a k-point where that band lies 0.68 eV higher. The lowest structure that kept those electrons localised was relaxed in r²SCAN at the usual k-point, and kept them there too.", "With the Fermi level at the valence-band top, the formation energy is 5.25 eV at a charge of −1. By these runs that charge is never stable, and in a larger cell the defect may not keep it.", "With the Fermi level less than 0.96 eV above the valence-band top its energy is below zero, so it would form until it had pushed the Fermi level back.", "Only the nearest neighbours are listed, so longer bonds may be left out. HSE06 often makes so wide a gap too narrow, by a few tenths of an eV or, in the widest, by over 2 eV, so levels may lie further from one edge or both than is given, and one just inside the true gap may be missed. The edges' error also passes into the formation energies of charged states, and of those with a shallow or localised carrier."], "on_the_method": {"known_error": "Twenty donors' levels were 0.15 eV from measured ones on average, but the seven deeper than 0.1 eV were 0.4 off and the worst 1.4; formation energies were 0.5 eV off for Schottky and Frenkel pairs, nearly all in halides, and a like calculation of neutral oxygen vacancies was 0.8 eV off."}}, "run_times": {"this_property": ["Our DFT code, r²SCAN single point (16 atoms, 48 k-points): 5 s on 4 vCPUs (AMD EPYC 9R45).", "Our DFT code, HSE06 single point with band energies (16 atoms, 54 k-points, bands at 2 k-points): 60 s on 16 vCPUs (AMD EPYC).", "Our DFT code, r²SCAN single point with band energies (16 atoms, 108 k-points, bands at 4 k-points): 16 s on 4 vCPUs (AMD EPYC).", "Our DFT code, r²SCAN DFPT Γ-point phonons, permittivity and Born charges with their ground state (16 atoms, 72 k-points, 336-point k-mesh for the density and further k-points of its own for the field's response): 1.8 min on 16 vCPUs (AMD EPYC).", "pydefect, finite-size charge corrections, 14 runs: 2 s each on 4 vCPUs (Intel Xeon), summing to 28 s.", "Its runs, timed or not, include those on the perfect crystal, and any on an element, but not those behind its hull of competing phases."]}}